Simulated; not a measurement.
{"formula": "MgCd2ZnO4", "space_group": "Imma", "property": "infrared spectrum", "method": {"name": "r²SCAN, from the harmonic vibrations at Γ and the Born charges", "program": "dft", "known_error": "In our tests of r²SCAN on 200 measured infrared and Raman lines of 41 crystals, half of the frequencies were within 1.6% and nine in ten within 7%, soft ones worst, but no intensity was compared with a measurement."}, "notes": ["By symmetry, the optical modes are 4Ag + 2B1g + 3B2g + 3B3g, seen in Raman spectra alone; 11B1u + 8B2u + 8B3u, seen in infrared spectra alone; and 6Au, seen in neither.", "Only a few kinds of bond are examined in naming a mode's motion, so it may also stretch others.", "The lines are at their harmonic, transverse frequencies. Stability away from Γ wasn't calculated. Intensities are areas, averaged over directions and for a mole of the formula as it's written. A relative one has the largest as 100, and is null where symmetry forbids the line. Brackets give the direction of the field that is absorbed. Only the main shares of the kinetic energy are given.", "The remaining notes are on the crystal's structure and ground state.", "The gap of an oxide of Zn, Cd, In or tetravalent Sn in r²SCAN is often half the real one."], "caution": "Some of these results are doubtful; see the notes after them.", "values": {"infrared_active_lines": 27, "strongest_line_cm-1": 291, "its_intensity_km_per_mol": 1434, "total_intensity_km_per_mol": 5157, "highest_polar_longitudinal_frequency_cm-1": 540, "lines": [{"frequency_cm-1": 103, "symmetry": "B3u (∥ a)", "relative_intensity": 0, "raman_active": false, "kinetic_energy": "Cd 97%"}, {"frequency_cm-1": 106, "symmetry": "Au", "relative_intensity": null, "raman_active": false, "kinetic_energy": "Cd 94%"}, {"frequency_cm-1": 108, "symmetry": "B2u (∥ b)", "relative_intensity": 0, "raman_active": false, "kinetic_energy": "Cd 92%"}, {"frequency_cm-1": 112, "symmetry": "B1u (∥ c)", "relative_intensity": 0, "raman_active": false, "kinetic_energy": "Cd 72%, Zn 26%"}, {"frequency_cm-1": 115, "symmetry": "B3u (∥ a)", "relative_intensity": 0, "raman_active": false, "kinetic_energy": "Cd 81%, Zn 16%"}, {"frequency_cm-1": 116, "symmetry": "B2u (∥ b)", "relative_intensity": 0, "raman_active": false, "kinetic_energy": "Cd 63%, Zn 34%"}, {"frequency_cm-1": 120, "symmetry": "Au", "relative_intensity": null, "raman_active": false, "kinetic_energy": "Cd 63%, Zn 36%"}, {"frequency_cm-1": 122, "symmetry": "B2u (∥ b)", "relative_intensity": 0, "raman_active": false, "kinetic_energy": "Zn 64%, Cd 34%"}, {"frequency_cm-1": 126, "symmetry": "B1u (∥ c)", "relative_intensity": 1, "raman_active": false, "kinetic_energy": "Cd 87%"}, {"frequency_cm-1": 140, "symmetry": "B1u (∥ c)", "relative_intensity": 0, "raman_active": false, "kinetic_energy": "Zn 66%, Cd 23%"}, {"frequency_cm-1": 147, "symmetry": "B2u (∥ b)", "relative_intensity": 2, "raman_active": false, "kinetic_energy": "Zn 70%"}, {"frequency_cm-1": 159, "symmetry": "Au", "relative_intensity": null, "raman_active": false, "kinetic_energy": "Zn 59%, Cd 33%"}, {"frequency_cm-1": 176, "symmetry": "B3u (∥ a)", "relative_intensity": 0, "raman_active": false, "kinetic_energy": "Mg 37%, Cd 34%, Zn 20%"}, {"frequency_cm-1": 186, "symmetry": "B1u (∥ c)", "relative_intensity": 0, "raman_active": false, "kinetic_energy": "Cd 92%"}, {"frequency_cm-1": 198, "symmetry": "B3u (∥ a)", "relative_intensity": 15, "raman_active": false, "kinetic_energy": "Mg 42%, Zn 31%, O 22%"}, {"frequency_cm-1": 205, "symmetry": "B1u (∥ c)", "relative_intensity": 9, "raman_active": false, "kinetic_energy": "Zn 58%, Cd 28%"}, {"frequency_cm-1": 208, "symmetry": "B3g", "relative_intensity": null, "raman_active": true, "kinetic_energy": "O 100%", "motion": "stretches Zn–O"}, {"frequency_cm-1": 216, "symmetry": "B1g", "relative_intensity": null, "raman_active": true, "kinetic_energy": "O 100%", "motion": "stretches Zn–O"}, {"frequency_cm-1": 229, "symmetry": "Ag", "relative_intensity": null, "raman_active": true, "kinetic_energy": "O 100%", "motion": "stretches Zn–O"}, {"frequency_cm-1": 231, "symmetry": "B2g", "relative_intensity": null, "raman_active": true, "kinetic_energy": "O 100%", "motion": "stretches Zn–O"}, {"frequency_cm-1": 261, "symmetry": "B1u (∥ c)", "relative_intensity": 67, "raman_active": false, "kinetic_energy": "O 61%, Cd 20%, Zn 17%", "motion": "stretches Zn–O"}, {"frequency_cm-1": 266, "symmetry": "B2u (∥ b)", "relative_intensity": 87, "raman_active": false, "kinetic_energy": "O 76%, Cd 18%", "motion": "stretches Zn–O"}, {"frequency_cm-1": 268, "symmetry": "B1g", "relative_intensity": null, "raman_active": true, "kinetic_energy": "O 100%", "motion": "stretches Mg–O"}, {"frequency_cm-1": 276, "symmetry": "B2g", "relative_intensity": null, "raman_active": true, "kinetic_energy": "O 100%", "motion": "stretches Mg–O"}, {"frequency_cm-1": 283, "symmetry": "Au", "relative_intensity": null, "raman_active": false, "kinetic_energy": "Mg 84%"}, {"frequency_cm-1": 285, "symmetry": "B3g", "relative_intensity": null, "raman_active": true, "kinetic_energy": "O 100%", "motion": "stretches Mg–O"}, {"frequency_cm-1": 286, "symmetry": "Ag", "relative_intensity": null, "raman_active": true, "kinetic_energy": "O 100%", "motion": "stretches Mg–O"}, {"frequency_cm-1": 291, "symmetry": "B3u (∥ a)", "relative_intensity": 100, "raman_active": false, "kinetic_energy": "O 63%, Mg 32%", "motion": "stretches Mg–O"}, {"frequency_cm-1": 317, "symmetry": "B3u (∥ a)", "relative_intensity": 0, "raman_active": false, "kinetic_energy": "Mg 61%"}, {"frequency_cm-1": 334, "symmetry": "B1u (∥ c)", "relative_intensity": 37, "raman_active": false, "kinetic_energy": "Mg 74%", "motion": "stretches Mg–O"}, {"frequency_cm-1": 338, "symmetry": "B2u (∥ b)", "relative_intensity": 3, "raman_active": false, "kinetic_energy": "O 88%", "motion": "stretches Zn–O"}, {"frequency_cm-1": 346, "symmetry": "Au", "relative_intensity": null, "raman_active": false, "kinetic_energy": "O 89%", "motion": "stretches Mg–O and Zn–O"}, {"frequency_cm-1": 349, "symmetry": "B3u (∥ a)", "relative_intensity": 3, "raman_active": false, "kinetic_energy": "O 79%, Mg 18%", "motion": "stretches Mg–O"}, {"frequency_cm-1": 359, "symmetry": "B2u (∥ b)", "relative_intensity": 28, "raman_active": false, "kinetic_energy": "Mg 72%, O 20%", "motion": "stretches Mg–O"}, {"frequency_cm-1": 364, "symmetry": "B1u (∥ c)", "relative_intensity": 4, "raman_active": false, "kinetic_energy": "Mg 80%, O 15%", "motion": "stretches Mg–O"}, {"frequency_cm-1": 370, "symmetry": "B3u (∥ a)", "relative_intensity": 0, "raman_active": false, "kinetic_energy": "O 92%", "motion": "stretches Mg–O"}, {"frequency_cm-1": 371, "symmetry": "B2u (∥ b)", "relative_intensity": 0, "raman_active": false, "kinetic_energy": "O 87%"}, {"frequency_cm-1": 372, "symmetry": "B1u (∥ c)", "relative_intensity": 0, "raman_active": false, "kinetic_energy": "O 81%"}, {"frequency_cm-1": 441, "symmetry": "B1u (∥ c)", "relative_intensity": 0, "raman_active": false, "kinetic_energy": "O 98%"}, {"frequency_cm-1": 442, "symmetry": "Au", "relative_intensity": null, "raman_active": false, "kinetic_energy": "O 99%"}, {"frequency_cm-1": 469, "symmetry": "B1u (∥ c)", "relative_intensity": 0, "raman_active": false, "kinetic_energy": "O 94%"}, {"frequency_cm-1": 495, "symmetry": "B3g", "relative_intensity": null, "raman_active": true, "kinetic_energy": "O 100%", "motion": "stretches Zn–O"}, {"frequency_cm-1": 496, "symmetry": "B2g", "relative_intensity": null, "raman_active": true, "kinetic_energy": "O 100%", "motion": "stretches Mg–O"}, {"frequency_cm-1": 496, "symmetry": "Ag", "relative_intensity": null, "raman_active": true, "kinetic_energy": "O 100%"}, {"frequency_cm-1": 508, "symmetry": "Ag", "relative_intensity": null, "raman_active": true, "kinetic_energy": "O 100%"}]}, "structure": {"cell": {"a": 6.327, "b": 6.345, "c": 8.975}, "sites": [["Mg", "4c", 0.25, 0.25, 0.25], ["Cd", "4a", 0, 0, 0], ["Cd", "4d", 0.25, 0.25, 0.75], ["Zn", "4b", 0, 0, 0.5], ["O", "8h", 0, 0.0206, 0.2577], ["O", "8i", 0.2314, 0.25, 0.4894]], "relaxed_in": "r²SCAN", "starting_structure": "a calculated one from the Alexandria database"}, "ground_state": {"method": "r²SCAN", "program": "dft", "energy_above_hull_meV_per_atom": 77, "magnetic_order": "none"}, "notes_on_the_results": {"notes": ["The second strongest line, at 266 cm⁻¹, is 87% as strong as the strongest, so a small error could make them change places.", "The Born charges, as means over directions and each element's atoms, are 2.21 for Mg, 2.33 for Cd, 2.49 for Zn and −2.34 for O."]}, "run_times": {"this_property": ["r²SCAN DFPT Γ-point phonons, permittivity and Born charges with their ground state (16 atoms, 5×5×5 k-mesh, 7×7×7 k-mesh for the density and further k-points of its own for the field's response): 96 s on 16 vCPUs (AMD EPYC)."]}}